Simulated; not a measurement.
{"formula": "Li2Ba2US5", "space_group": "C2/m", "property": "lattice thermal conductivity", "of": {"temperature_K": 600}, "method": {"name": "the phonons' Boltzmann equation with three-phonon, four-phonon and isotope scattering but none by spins, and wave-like tunnelling between branches, on forces from r²SCAN", "program": "The DFT code, phono3py 4.13 and FourPhonon 1.3, with our own scripts for the force constants", "known_error": "In our test of r²SCAN near 300 K on 7 crystals with such strongly damped phonons, it was typically a factor of 1.4 from the measured value, and mostly too low. None of those was a metal or a magnet, or held hydrogen."}, "notes": ["The crystal is taken as perfectly ordered, and any mixing of its elements on one kind of site, as in a solid solution, would usually lower the conductivity, and greatly if their masses differ widely.", "The conductivity is a mean over directions, for the perfect lattice as it is at 0 K, whether or not that survives to this temperature.", "The force constants were fitted to the forces in 70 randomly displaced supercells, with Born charges found by perturbation theory with PBEsol+U, on the crystal as relaxed in that, with a U of 4 eV on uranium.", "The forces are those of the antiferromagnetic state that was calculated, at 0 K. Heat that the spins carry is left out, and so is their scattering of phonons. That scattering would lower the lattice's part, above all where the spins are disordered. In our test at 300 K, MnF₂, MnO and MnTe, and NiO and Fe₂O₃ with a U, came out at 0.7 to 1.4 times their measured conductivities, but Cr₂O₃ at 3.4 times.", "The strongest bonds set the cubic forces' share, which says little of a loosely held atom.", "The carriers' medians are weighted by the heat that each mode carries, and that of the free path needn't be the product of the other two. These medians follow whichever modes still carry the heat, so more scattering can raise them.", "The carriers' speed along a direction is only its part that way, and the figures that name no direction are of the mean.", "Branches are counted from the lowest at each wavevector.", "The phonons' mesh has 1,050 wavevectors, and a listed mode's share of the heat is that of all its equivalent wavevectors together. The modes nearest Γ also stand for the longer waves that the mesh misses, so their shares, and those of the lowest frequencies, depend on the mesh.", "Tunnelling between branches is in the conductivity, and is left out of the shares of the heat and of the medians.", "The heat capacity and the diffusivity too are the vibrations' alone.", "Wavevectors q are in the reciprocal axes of the conventional cell.", "The vibrations are calculated without spin–orbit coupling, which can shift them with such heavy atoms.", "The remaining notes are on the crystal's structure and ground state.", "A partly filled 5f shell has several states in r²SCAN, and a calculation can end in one that is up to 0.1 eV per atom above the lowest, with another gap and another ranking of the magnetic orders.", "The ground state's moments on uranium are the spins alone, without the orbital moments that spin–orbit coupling brings. The real moments on uranium, and their order, may be quite different, or they may vanish.", "r²SCAN puts the filled 5f levels of uranium too high and the empty ones too low, so the real gap may be much wider than r²SCAN's.", "With spin–orbit coupling a gap in r²SCAN is usually too narrow, so it needn't be nearer the real one than the gap without.", "r²SCAN can choose the wrong magnetic order, or give one to a crystal that really has none."], "caution": "Some of these results are doubtful; see the notes after them.", "structure": {"cell": {"a": 13.725, "b": 4.187, "c": 9.732, "beta": 118.3}, "sites": [["Li", "4i", 0.4287, 0, 0.6754], ["Ba", "4i", 0.1712, 0, 0.7167], ["U", "2a", 0, 0, 0], ["S", "2d", 0, 0.5, 0.5], ["S", "4i", 0.1543, 0, 0.2969], ["S", "4i", 0.395, 0, 0.0651]], "relaxed_in": "r²SCAN", "starting_structure": "a guess, made by putting other elements into another crystal's structure, and relaxing or resizing it with learned potentials"}, "values": {"conductivity_W_per_m_K": 1.3, "conductivity_by_axis_W_per_m_K": {"a": 1.1, "b": 2.0, "c": 0.86}, "principal_conductivities_W_per_m_K": [0.84, 1.2, 2.0], "isotopically_pure_conductivity_W_per_m_K": 1.3, "conductivity_in_100_nm_grains_W_per_m_K": 1.1, "conductivity_by_axis_within_one_100_nm_grain_W_per_m_K": {"a": 0.86, "b": 1.6, "c": 0.66}, "frequency_below_which_heat_is_carried_in_100_nm_grains_cm-1": {"50%": 47, "90%": 149}, "percent_of_heat_by_the_lowest_three_branches_in_100_nm_grains": 66, "lattice_thermal_diffusivity_mm2_per_s": 0.82, "isochoric_heat_capacity_MJ_per_m3_K": 1.64, "heat_carriers": {"median_free_path_nm": 16, "median_speed_km_per_s": 2.0, "median_lifetime_ps": 7.2, "percent_of_heat_capacity_that_carries_half_the_heat": 0.9}, "heat_carriers_along_the_best_direction": {"median_speed_km_per_s": 1.8, "median_lifetime_ps": 5.6, "percent_of_heat_capacity_that_carries_half_the_heat": 0.79}, "heat_carriers_along_the_worst_direction": {"median_speed_km_per_s": 1.2, "median_lifetime_ps": 8.9, "percent_of_heat_capacity_that_carries_half_the_heat": 0.31}, "frequency_below_which_heat_is_carried_cm-1": {"50%": 40, "90%": 103}, "percent_of_heat_by_frequency_cm-1": {"0 to 20": 17, "20 to 40": 32, "40 to 60": 23, "60 to 80": 12, "80 to 100": 6, "100 to 120": 2, "120 to 140": 0, "140 to 160": 1, "160 to 180": 2, "over 180": 5}, "percent_of_heat_by_branch": {"1": 21, "2": 24, "3": 28, "4": 4, "5": 5, "6": 4, "7 to 30": 15}, "modes_that_carry_the_most_heat": [{"branch": 3, "at": "q = (0, 1/15, 0)", "equivalent_wavevectors": 2, "frequency_cm-1": 24, "speed_km_per_s": 4.5, "lifetime_ps": 34, "percent_of_heat": 3.7}, {"branch": 3, "at": "q = (1/5, 0, 0)", "equivalent_wavevectors": 2, "frequency_cm-1": 21, "speed_km_per_s": 3.8, "lifetime_ps": 32, "percent_of_heat": 2.2}, {"branch": 1, "at": "q = (1/5, 0, −1/7)", "equivalent_wavevectors": 2, "frequency_cm-1": 11, "speed_km_per_s": 2.0, "lifetime_ps": 110, "percent_of_heat": 2.2}, {"branch": 3, "at": "q = (0, 1/15, 1/7)", "equivalent_wavevectors": 4, "frequency_cm-1": 32, "speed_km_per_s": 4.1, "lifetime_ps": 15, "percent_of_heat": 2.2}, {"branch": 3, "at": "q = (1/5, 0, −1/7)", "equivalent_wavevectors": 2, "frequency_cm-1": 20, "speed_km_per_s": 3.3, "lifetime_ps": 36, "percent_of_heat": 1.9}, {"branch": 3, "at": "q = (0, 0, 1/7)", "equivalent_wavevectors": 2, "frequency_cm-1": 19, "speed_km_per_s": 3.5, "lifetime_ps": 27, "percent_of_heat": 1.6}, {"branch": 3, "at": "q = (1/5, 1/15, 0)", "equivalent_wavevectors": 4, "frequency_cm-1": 34, "speed_km_per_s": 4.2, "lifetime_ps": 9.3, "percent_of_heat": 1.4}, {"branch": 2, "at": "q = (1/5, 1/15, 0)", "equivalent_wavevectors": 4, "frequency_cm-1": 18, "speed_km_per_s": 2.4, "lifetime_ps": 29, "percent_of_heat": 1.4}], "heat_capacity_weighted_anharmonic_linewidth_percent_of_frequency": 5.3, "cubic_forces_at_classical_thermal_displacements_percent_of_harmonic": 28, "four_phonon_percent_of_heat_carrying_phonons_scattering": 11, "tunnelling_percent_of_conductivity": 12}, "ground_state": {"method": "r²SCAN", "program": "dft", "energy_above_hull_meV_per_atom": 0, "magnetic_order": "antiferromagnetic", "kind_of_order_is_decided_in_this_method": false}, "notes_on_the_results": {"notes": ["The direction of the lowest principal value lies 10° from c.", "The conductivity would be 12% higher without four-phonon scattering, and 1% lower in the relaxation-time approximation.", "Our own correction for the longest sound waves, which phono3py's mesh samples poorly, gives 11% of the conductivity.", "The grains' walls are taken to scatter every phonon. The conductivity in grains includes 0.16 W/(m K) of tunnelling, which was calculated again with the walls' scattering added to the modes' widths. The values by axis within one grain include tunnelling.", "Tunnelling isn't calculated again for the mean values without four-phonon scattering and with one isotope of each element, but is held at 0.16 W/(m K).", "By the fitted force constants, the lowest optical mode at Γ is 55 cm⁻¹, moving the atoms mostly along c, with 88% of its kinetic energy on Ba; and the lowest mode of the waves that double the cell, at q = (0, 0, 1/2), is 27 cm⁻¹, moving the atoms mostly along a, with 49% of its kinetic energy on Ba, 33% on U and 16% on S. Under 40 cm⁻¹ the fit can be off by tens of cm⁻¹, and can hide a weak instability. A mode can be low because its atoms are heavy, so these shares needn't show which atom is held most loosely.", "At 600 K its phonons are strongly damped. Heat then also shifts their frequencies, which is left out, and can change the value by a third or more.", "A separate calculation of its harmonic spectrum, by frozen waves, found no imaginary mode at its own wavevectors.", "The remaining notes are on the crystal's structure and ground state.", "The magnetic order is undecided, since the lowest states are too close to rank with confidence."]}, "run_times": {"this_property": ["Drawing of randomly displaced supercells: 2 s on 4 vCPUs (AMD EPYC).", "r²SCAN single point, 74 runs (spin-polarised): from 32 s (60 atoms, 4 k-points) to 19 min (100 atoms, 16 k-points) on 16 vCPUs, summing to 4.2 h.", "PBEsol+U single point, 4 runs (20 atoms, spin-polarised): from 14 s (18 k-points, light settings) to 2.4 min (24 k-points) on 4 vCPUs (Intel Xeon), summing to 3.7 min.", "PBEsol+U search for the lowest filling of the orbitals, 2 runs (20 atoms, spin-polarised, light settings): 21 s (8 k-points) and 6.6 min (12 k-points) on 4 vCPUs (Intel Xeon).", "PBEsol+U relaxation, 3 runs (20 atoms, spin-polarised): from 67 s (108 k-points, 2 steps) to 1.9 min (24 k-points, 6 steps) on 16 vCPUs, summing to 4.4 min.", "PBEsol+U single point with band energies, 2 runs (20 atoms, 108 k-points, spin-polarised): 25 s (bands at 78 k-points) and 46 s (bands at 30 k-points) on 16 vCPUs.", "PBEsol+U DFPT permittivity and Born charges with their ground state (20 atoms, 40 k-points, 384-point k-mesh for the field's response in a reduced basis, spin-polarised): 12 min on 32 vCPUs (Intel Xeon).", "phono3py and FourPhonon, phonon Boltzmann transport with three-phonon scattering and randomly sampled four-phonon processes, after a fit of force constants to given forces (10 atoms, 1,050 three-phonon q-points): 7.9 min on 16 vCPUs (Intel Xeon).", "Together these used 77 vCPU-hours."]}}